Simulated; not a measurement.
{"formula": "Li2TlCeBr6", "space_group": "R3", "property": "refractive index and optical absorption", "method": {"name": "r²SCAN+U by independent particles, moved to HSE06's gap, without excitons, local fields, phonons or spin–orbit coupling", "program": "dft", "known_error": "We have no test on magnets, and in our tests on 54 other crystals with direct gaps over 1.2 eV, it missed the refractive index measured below the gap by 3% on average."}, "notes": ["Spin–orbit coupling, which is left out, splits a partly filled f shell, and may change the gap and this spectrum markedly.", "The onsets share the error of HSE06's gap. We have no test on such magnets, and in our tests on 44 magnetic insulators of 3d metals HSE06 missed the measured gap by 0.7 eV on average.", "Coordinates of k are in the reciprocal axes of the conventional cell.", "The remaining notes are on the crystal's structure and ground state.", "In our tests on UO₂, CeO₂ and CeF₃, the gap in r²SCAN+U was about 1 to 3 eV too narrow (against the measured gaps in Chen and Kaltsoyannis, J. Phys. Chem. C 126, 11426, 2022; Lukens et al., Chemical Science, 2023; and Itoh et al., Journal of Luminescence, 2009).", "r²SCAN+U can choose the wrong magnetic order, or give one to a crystal that really has none."], "caution": "Some of these results are doubtful; see the notes after them.", "values": {"refractive_index_at_long_wavelengths": 1.79, "electronic_permittivity": 3.22, "refractive_index_at_589_nm": 1.82, "refractive_index_at_589_nm_by_polarisation": {"across c": 1.83, "along c": 1.81}, "birefringence_at_long_wavelengths": 0.022, "birefringence_at_589_nm": 0.023, "abbe_number": 39, "onset_of_direct_absorption_at_1_per_μm_eV": 5.03, "onset_above_band_gap_eV": 0.65, "onset_of_direct_absorption_at_10_per_μm_eV": 5.99, "direct_absorption_at_589_nm_per_μm": 0, "efficiency_of_an_ideal_solar_cell_0.5_μm_thick_by_direct_absorption_percent": 0.0}, "structure": {"cell": {"a": 7.35, "c": 19.606}, "sites": [["Li", "3a", 0, 0, 0], ["Li", "3a", 0, 0, 0.4917], ["Tl", "3a", 0, 0, 0.213], ["Ce", "3a", 0, 0, 0.6906], ["Br", "9b", 0.005, 0.5796, 0.2566], ["Br", "9b", 0.0304, 0.3334, 0.0869]], "relaxed_in": "r²SCAN+U (U = 1 eV on Ce)", "starting_structure": "a calculated one from the Alexandria database"}, "ground_state": {"method": "r²SCAN+U", "program": "dft", "energy_above_hull_meV_per_atom": 50, "magnetic_order": "ferromagnetic", "kind_of_order_is_decided_in_this_method": false}, "notes_on_the_results": {"notes": ["Every transition is moved up by 2.25 eV, which makes the least direct gap 4.39 eV, as in HSE06. That is also its band gap, to within 0.02 eV.", "The transition across r²SCAN+U's least direct gap, at the zone-boundary point k = (0, 0.5, 1), is forbidden or nearly so: its Kane energy 2|p|²/m is under 0.01 eV. The first transition at that point whose mean Kane energy is 1 eV or more lies 2.58 eV higher.", "Direct absorption that is under 1 per μm, but can still matter in a thick piece, begins at the least direct gap of 4.39 eV.", "The polarisations' onsets lie close together: their spread, from where one reaches 1 per μm to where all do, is 0.03 eV.", "Up to 11 eV, the mean ε₂, smoothed by 0.1 eV, has 5 peaks, of which the lowest in energy and the most prominent are 0.62 at 6.0 eV, 2.1 at 6.8 eV, 5.3 at 8.2 eV and 4.6 at 9.7 eV.", "The shift exceeds the gap that it corrects, so the strength of the absorption near the edge is uncertain. Where that absorption is strong, the index is uncertain too, even at long wavelengths. In a magnet one shift for all transitions is crude, and those within an ion's own shell, which colour many such crystals, are missing. With Tl, spin–orbit coupling could lower the edge by anything from almost nothing to about 1.2 eV, and no value from this spectrum is corrected for that. If p, d or f levels of Tl form a band edge, spin–orbit coupling mixes them, which can brighten a weak or forbidden transition, though not one that parity forbids. r²SCAN+U misplaces the f levels of Ce, so the transitions from or to them are unreliable.", "The remaining notes are on the crystal's structure and ground state.", "The magnetic order is undecided, since the lowest states are too close to rank with confidence. The spins lie 7.4 Å or more apart and hardly couple, so they would be paramagnetic at all but the lowest temperatures."]}, "run_times": {"this_property": ["HSE06 single point with band energies (10 atoms, 3×3×3 k-mesh, bands at 5 k-points, spin-polarised): 2.5 min on 16 vCPUs (AMD EPYC).", "r²SCAN+U single point with independent-particle optics, 2 runs (10 atoms, 128 k-points, spin-polarised): 19 s (1 k-point for the optics, 32 empty bands) and 4.3 min (66 empty bands, k·p interpolation between the k-points) on 16 vCPUs.", "Together these used 1.9 vCPU-hours."]}}